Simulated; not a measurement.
{"formula": "Ni4Pt5", "space_group": "P1", "property": "plasma frequency and Fermi velocity", "method": {"name": "r²SCAN", "program": "The DFT code and BoltzTraP2 26.3.1", "known_error": "In our tests on 28 metals, its plasma frequencies missed the measured ones by 13% in the median and were mostly too high, most of all in the magnets Fe and FeSn, at 1.7 and 2.6 times the measured."}, "notes": ["BoltzTraP2 interpolated the bands from 6666 irreducible k-points. The sums over the Fermi surface are at 300 K, without spin–orbit coupling. The plasma frequency is Drude's, unscreened. All electrons are taken to have one mean free path λ, which isn't calculated. Correlations that make electrons heavier are left out.", "These are the figures of the magnetic order that is given, and can change much with that order.", "The remaining notes are on the crystal's structure and ground state.", "r²SCAN can give a metal moments that are too large, or that the real one lacks, and can choose the wrong order."], "values": {"plasma_frequency_eV": 4.25, "rms_fermi_velocity_1e5_m_per_s": 3.56, "resistivity_times_mean_free_path_1e-16_ohm_m2": 12.0, "lowest_plasma_frequency_eV": 3.91, "highest_plasma_frequency_eV": 4.55, "resistivity_times_mean_free_path_along_best_axis_1e-16_ohm_m2": 10.8, "resistivity_times_mean_free_path_along_worst_axis_1e-16_ohm_m2": 14.1, "spin_polarisation_of_current_percent": 41}, "structure": {"cell": {"a": 4.649, "b": 4.634, "c": 5.968, "alpha": 83.37, "beta": 74.97, "gamma": 80.35}, "sites": [["Ni", "1a", 0, 0, 0], ["Ni", "1a", 0.1154, 0.2177, 0.569], ["Ni", "1a", 0.5708, 0.1072, 0.7828], ["Ni", "1a", 0.7875, 0.5376, 0.8914], ["Pt", "1a", 0.2304, 0.4307, 0.1026], ["Pt", "1a", 0.3329, 0.678, 0.6817], ["Pt", "1a", 0.4563, 0.8808, 0.216], ["Pt", "1a", 0.6771, 0.3212, 0.3374], ["Pt", "1a", 0.8941, 0.7697, 0.4661]], "relaxed_in": "r²SCAN", "starting_structure": "a calculated one from the Alexandria database"}, "ground_state": {"method": "r²SCAN", "program": "dft", "energy_above_hull_meV_per_atom": 55, "magnetic_order": "ferromagnetic"}, "notes_on_the_results": {"notes": ["The plasma frequency is 4.55 eV at 10° from the normal to the bc plane, 4.28 at 16° from [01−1] and 3.91 at 19° from b, with a root mean square of 4.25.", "The resistivity times λ is 10.8 × 10⁻¹⁶ Ω m² at 13° from the normal to the bc plane, 11.6 at 13° from [01−1] and 14.1 at 12° from [011], with a harmonic mean of 12.0.", "The mean plasma frequency is 3.58 eV for the majority spin and 2.30 eV for the minority spin, which add in squares. In these sums the two spins have 0.18 and 0.56 states per eV and atom, with root-mean-square velocities of 6.10 and 2.21 × 10⁵ m/s. With one relaxation time, the current's spin polarisation is 41%, in favour of the majority spin.", "The remaining notes are on the crystal's structure and ground state.", "Another structure of this formula, one from Alexandria in space group C2/m, lies 16 meV per atom below the crystal."]}, "run_times": {"this_property": ["r²SCAN single point with band energies, 27 runs (9 atoms, 792 k-points, spin-polarised): from 76 s (bands at 397 k-points) to 7.5 min (bands at 444 k-points) on 16 vCPUs, summing to 59 min.", "BoltzTraP2, band interpolation and Boltzmann transport, 3 runs (9 atoms): from 16 s (17 bands, 302 irreducible k-points) to 41 s (18 bands, 2,382 irreducible k-points) on 4 vCPUs (AMD EPYC), summing to 77 s.", "BoltzTraP2, band interpolation and Boltzmann transport (9 atoms, 18 bands, 6,666 irreducible k-points): 2.7 min on 32 vCPUs (AMD EPYC).", "Together these used 17 vCPU-hours."]}}